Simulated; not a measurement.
{"what": "Modifying a surface, as before an etch: added Br, on bare Rh(111)", "coverage": "9 Br atoms in the cell, which is 12.1 per nm², or 3/4 for each (1×1) cell of the unreconstructed face", "series": "The coverage changes, through 1, 3, 4, 6, 9 and 12 in the cell.", "method": "Plane-wave PAW DFT in our DFT code, with a smooth cutoff centred on 570 eV, a shifted 4×4 mesh, a dipole correction, and Gaussian smearing of 0.2 eV, extrapolated to zero. Slabs and gases were relaxed in r²SCAN+rVV10. RPBE and rev-vdW-DF2 are single points on the r²SCAN+rVV10 structures and lattice, and of those only rev-vdW-DF2 has dispersion. The cell keeps the untreated lattice, so a modified layer can be strained. Energies have no zero-point, thermal or spin–orbit terms, and none is a barrier. Each slab's energy had a search for lower electronic states, spin-polarised ones included. Each gas is the lowest of a few shapes, in each functional's own lowest spin, which needn't be the measured ground state.", "starting_surface": "Rh₆₀, over 74.6 Å². The slab was cut from the bulk crystal, with 5 atomic layers. The lowest 2 are held at the bulk's places.", "search": "Basin hopping with short anneals, on the learned potentials PET-MAD-XS and PET-MAD-S (1.6), which have no spin, tried 12,229 structures, with the added atoms on the surface, in its bonds and beneath it. From the lowest, 400 more were tried on another learned potential. The lowest structures on like materials, at a lower coverage (repeated at other sites) and with other added elements were also tried here, first on a learned potential. The surface's own atoms could move, but none was added or lost. A structure didn't count if a molecule had come off, if two like added atoms had bonded, if one lay among the held atoms, or if it stood over 6 Å above the starting top. DFT calculated 21 of them and relaxed 14, with PET-MAD-S choosing the optimiser's steps. The lowest in this cell needn't be the real surface's form, nor one that it can reach.", "known_errors": "This kind's check against measurements passed for structures, and missed for energies and levels. In r²SCAN+rVV10, 25 bond lengths of adatoms on metals, Si and Ge were off by a mean 1.3% (0.03 Å), and the commonest site was right in all 30 layers, though for I on Ni(100) the lowest structure was a rebuilt one, and not the measured overlayer. It overbound H, O, Cl and I on metals by a mean 12% of the bond to the free atom (0.41 eV in 14 cases, against a mark of 8%), and by 28% in the four with a halogen. On those 14, rev-vdW-DF2 erred by 12% and RPBE by 5%. They take the lowest calculated coverage, which can be below the measured one. In r²SCAN+rVV10, eight changes of a work function, ionisation energy or electron affinity were off by a mean 38% (0.51 eV, against a mark of 25%), and 11 of 12 measured signs were right. The largest error was 87% (2.6 eV), for O on diamond, where the search found a rebuilt layer that the real surface needn't have. Against nine measured enthalpies of reactions among main-group gases, the bare electronic energies were off by a mean 2% (0.16 eV) in r²SCAN+rVV10, 8% in RPBE, 5% in rev-vdW-DF2 and 2% in HSE06. Against four of tungsten's fluorides, which also lack spin–orbit coupling, r²SCAN+rVV10 overbound by a mean 7% (0.9 eV). Removal energies haven't been checked against measurements, and aren't etch rates. They can jump by several eV between coverages, with how well the hole heals. Of about 1,600 whose remaining atoms another calculation also reached, a fifth were over 10% lower with the rest in its lowest known form. RPBE's removal energies can be far below the others'. In one test each on Si, TiN and HfO₂, relaxing the slabs in RPBE at its own volume raised them by 1, 5 and 19% (up to 0.65 eV), which closed under a fifth of that difference. A second search, twice as hard and from another seed, ended over 0.05 eV a cell above or below the first in 3 of 78 plain overlayers, and in 33 of 76 rebuilt layers. Those 33 differed by a median 3% of the mean reaction energy (0.04 eV), and four by over 10%. On the same structures and one k-point, VASP differed from our DFT code by a mean 0.7% in both 173 reaction energies (0.01 eV) and 100 removal energies (0.03 eV). Lower structures can still have been missed. A rebuilt layer's shift of levels depends on the structure that its search ended in, which all the methods share. In 76 such layers a second search moved it by a mean 22% (0.24 eV) in r²SCAN+rVV10, and by up to 2 eV, with a change of sign. It moved 78 plain overlayers' shifts by a mean 4%, and seven of those by 0.05 to 0.5 eV.", "doubts": ["Some of these results are doubtful; see the notes after them."], "lowest_structure_in_r²SCAN+rVV10": "Back bonds broken in the cell: 9. Added atoms that lie beneath a neighbour: 3. Atoms other than H, N, O, S and halogens that lie over 1.2 Å from the starting places that they best match: 1 Rh (up to 5.3 Å; 1 lifted by over 1.5 Å, and at most 3.8).", "reaction_energies_eV (negative is downhill)": [{"reaction": "1/2 Br₂(g) → Br(surface)", "mean_from_the_starting_surface": {"r²SCAN+rVV10": -1.42, "RPBE": -0.7, "rev-vdW-DF2": -1.22}, "methods_on_its_sign": "they agree", "mean_from_6_to_9_in_the_cell": {"r²SCAN+rVV10": -0.56, "RPBE": -0.15, "rev-vdW-DF2": -0.43}}, {"reaction": "Br(g) → Br(surface)", "mean_from_the_starting_surface": {"r²SCAN+rVV10": -2.59, "RPBE": -1.82, "rev-vdW-DF2": -2.46}, "methods_on_its_sign": "they agree"}, {"reaction": "HBr(g) → Br(surface) + 1/2 H₂(g)", "mean_from_the_starting_surface": {"r²SCAN+rVV10": -0.9, "RPBE": -0.23, "rev-vdW-DF2": -0.78}, "methods_on_its_sign": "they agree"}], "taking_off_an_atom": {"about": "The energy to take one atom of the surface into the gas, alone or with ligands from within 5 Å. PET-MAD-S ranked up to 12 unlike atoms that have enough within that reach, mostly with only their own and the nearest others, and DFT relaxed what the easiest of those left behind. That had no further search, so each value is an upper bound on its reaction's energy in this cell. A lone atom was taken from a modified site. Bonds and moves are net changes, since a like atom can drop into the hole. Only these products were tried.", "from_this_surface": [{"leaves_as": "RhBr₂(g)", "its_unpaired_electrons_in_r²SCAN+rVV10": 3, "energy_eV": {"r²SCAN+rVV10": 3.0, "RPBE": 1.86, "rev-vdW-DF2": 3.02}, "methods_on_the_sign": "they agree", "bonds_cut": {"Rh–Br": 3}, "net_bonds_gained_by_the_rest": {"Rh–Br": 2}, "its_ligands": "It had 2 of its 2 ligands already.", "atoms_tried": 9, "largest_move_of_the_rest_Å": 0.71, "doubts": ["Some of these results are doubtful; see the notes after them."], "notes_on_the_results": {"doubts": ["It's magnetic in r²SCAN+rVV10 (4.9 μB over all atoms) but hardly or not at all in RPBE, so that may be r²SCAN's known excess of magnetism."]}}, {"leaves_as": "RhBr₃(g)", "its_unpaired_electrons_in_r²SCAN+rVV10": 2, "energy_eV": {"r²SCAN+rVV10": 2.67, "RPBE": 1.05, "rev-vdW-DF2": 2.58}, "methods_on_the_sign": "they agree", "bonds_cut": {"Rh–Br": 3}, "net_bonds_gained_by_the_rest": {"Rh–Br": 3}, "its_ligands": "It had 3 of its 3 ligands already.", "atoms_tried": 9, "largest_move_of_the_rest_Å": 1.51, "doubts": ["Some of these results are doubtful; see the notes after them."], "notes_on_the_results": {"doubts": ["It's magnetic in r²SCAN+rVV10 (5.2 μB over all atoms) but hardly or not at all in RPBE, so that may be r²SCAN's known excess of magnetism."]}}], "from_the_starting_surface": [{"leaves_as": "Rh(g)", "its_unpaired_electrons_in_r²SCAN+rVV10": 3, "energy_eV": {"r²SCAN+rVV10": 7.18, "RPBE": 6.11, "rev-vdW-DF2": 7.41}, "methods_on_the_sign": "they agree", "bonds_cut": {"Rh–Rh": 9}, "atoms_tried": 1, "largest_move_of_the_rest_Å": 0.04, "doubts": ["Some of these results are doubtful; see the notes after them."], "notes_on_the_results": {"doubts": ["It's magnetic in r²SCAN+rVV10 (10.7 μB over all atoms) but hardly or not at all in RPBE, so that may be r²SCAN's known excess of magnetism.", "In r²SCAN+rVV10 the program warned of: unconfirmed state.", "In RPBE the program warned of: unconfirmed state.", "In rev-vdW-DF2 the program warned of: unconfirmed state."]}}]}, "the_modified_layer": {"about": "All in r²SCAN+rVV10, as means over each group. For the surface's own atoms, two numbers are the values before and after the modification. Bonds are judged by distance. A back bond joins two of the starting surface's atoms, other than H and terminal groups, and counts as broken once it's 25% longer or another atom has gone into it. ICOHP (more negative for a stronger covalent bond, and not a bond energy) and the bond order ICOBI come from our DFT code's own, still provisional projection, and compare only between bonds of the same elements. Bader's charges are left out where their basins are in doubt. Löwdin's depend on the projection, and show only trends.", "added_atoms": [{"atoms": "3 Br, bonded to 2 Rh, with at least one of those over 0.6 Å above it", "height_over_those_Å": 0.53, "Bader_charge_e": -0.21, "Löwdin_charge_e": -0.08, "Br–Rh": {"length_Å": 2.44, "range_Å": [2.35, 2.48], "ICOHP_eV": -2.49, "ICOBI": 0.42}}, {"atoms": "3 Br, bonded to 2 Rh", "height_over_those_Å": 2.02, "Bader_charge_e": -0.23, "Löwdin_charge_e": -0.12, "Br–Rh": {"length_Å": 2.484, "range_Å": [2.4, 2.57], "ICOHP_eV": -2.18, "ICOBI": 0.35}}, {"atoms": "2 Br, bonded to 1 Rh", "height_over_those_Å": 1.44, "Bader_charge_e": -0.33, "Löwdin_charge_e": -0.29, "Br–Rh": {"length_Å": 2.412, "ICOHP_eV": -2.88, "ICOBI": 0.61}}, {"atoms": "1 Br, bonded to 3 Rh", "height_over_those_Å": 2.01, "Bader_charge_e": -0.23, "Löwdin_charge_e": -0.1, "Br–Rh": {"length_Å": 2.558, "range_Å": [2.5, 2.62], "ICOHP_eV": -1.71, "ICOBI": 0.27}}], "lowest_and_highest_added_atom_over_the_starting_top_Å": [1.89, 5.21], "mean_distance_to_the_nearest_like_added_atom_Å": {"Br": 3.39}, "the_surface's_atoms": [{"atoms": "10 Rh, bonded to 1 Br of the added atoms", "rise_Å": -0.02, "Bader_charge_e": [-0.05, 0.12], "change_of_Löwdin_charge_e": 0.11, "size_of_the_Hirshfeld_moment_μB": [0.26, 0.01], "back_bonds_an_atom": {"before": 9.0, "kept": 8.5, "broken": 0.5}, "kept_back_bonds": {"to": "Rh", "length_Å": [2.668, 2.667], "ICOHP_eV": [-1.27, -1.23], "ICOBI": [0.254, 0.238]}}, {"atoms": "1 Rh, bonded to 2 Br of the added atoms", "rise_Å": 0.15, "Bader_charge_e": [-0.05, 0.17], "change_of_Löwdin_charge_e": 0.15, "size_of_the_Hirshfeld_moment_μB": [0.26, 0.01], "back_bonds_an_atom": {"before": 9.0, "kept": 8.0, "broken": 1.0}, "kept_back_bonds": {"to": "Rh", "length_Å": [2.667, 2.725], "ICOHP_eV": [-1.27, -1.11], "ICOBI": [0.254, 0.223]}}, {"atoms": "1 lifted Rh, bonded to 5 Br of the added atoms", "rise_Å": 3.76, "Bader_charge_e": [-0.05, 0.68], "change_of_Löwdin_charge_e": 0.5, "size_of_the_Hirshfeld_moment_μB": [0.26, 0], "back_bonds_an_atom": {"before": 9.0, "kept": 0.0, "broken": 9.0}}], "broken_back_bonds_in_the_cell": 9, "the_cell's_net_and_summed_absolute_moments_μB": {"before": [8.81, 10.3], "after": [2.91, 4.6], "note": "3.7 of that last sum lies on the held atoms at the slab's back, and not in the modified layer."}}, "levels_eV": {"work_function_before_and_after": {"r²SCAN+rVV10": [5.24, 6.64], "RPBE": [4.99, 6.27], "rev-vdW-DF2": [5.44, 6.49]}, "its_change": {"r²SCAN+rVV10": 1.4, "RPBE": 1.28, "rev-vdW-DF2": 1.05}}, "other_structures": {"others_that_r²SCAN+rVV10_relaxed_to_within_0.01_to_0.2_eV_a_cell": 7, "some_with_other_sites_or_bonds (which needn't be the next lowest)": [{"r²SCAN+rVV10_energy_above_this_one_eV_a_cell": 0.24, "added_atoms": "3 Br bonded to 2 Rh; 2 Br bonded to 1 Rh; 2 Br bonded to 3 Rh; 1 Br bonded to 2 Rh, with at least one of those over 0.6 Å above it; 1 Br bonded to 5 Rh, with at least one of those over 0.6 Å above it. Broken bonds of the surface's own: 9."}, {"r²SCAN+rVV10_energy_above_this_one_eV_a_cell": 2.13, "added_atoms": "3 Br bonded to 1 Rh; 3 Br bonded to 3 Rh, in an fcc hollow; 3 Br bonded to 3 Rh, in an hcp hollow. Broken bonds of the surface's own: 0."}]}, "structure": {"about": "Relaxed in r²SCAN+rVV10, in Cartesian Å, and without its 36 deepest atoms.", "cell": [[9.279, 0.0, 0.0], [-4.639, 8.036, 0.0], [0.0, 0.0, 28.0]], "added": ["Br 4.83 7.09 15.91", "Br 3.38 0.43 15.90", "Br -0.47 6.51 13.21", "Br 5.62 5.23 13.18", "Br 1.39 0.67 13.02", "Br 4.82 1.90 12.86", "Br 2.82 7.49 12.75", "Br 2.18 4.07 12.67", "Br -1.19 2.75 12.59"], "others": ["Rh -2.53 7.00 14.46", "Rh 6.25 2.61 10.84", "Rh -0.78 6.69 10.77", "Rh 6.17 5.37 10.77", "Rh 1.56 0.00 10.69", "Rh 3.88 4.03 10.68", "Rh 3.87 1.31 10.68", "Rh 3.89 6.75 10.66", "Rh 1.59 8.03 10.66", "Rh 1.50 2.65 10.65", "Rh 1.52 5.36 10.64", "Rh -0.77 4.03 10.61", "Rh 5.41 4.00 8.59", "Rh 0.74 1.35 8.57", "Rh 7.72 2.66 8.57", "Rh -1.58 5.37 8.57", "Rh -3.86 6.71 8.57", "Rh -1.53 8.03 8.57", "Rh 5.43 1.33 8.56", "Rh 0.78 6.68 8.55", "Rh 7.76 0.03 8.55", "Rh 3.09 2.66 8.54", "Rh 3.10 5.36 8.53", "Rh 0.76 4.01 8.51"]}, "notes_on_the_results": {"doubts": ["It's magnetic in r²SCAN+rVV10 (4.6 μB over all atoms) but hardly or not at all in RPBE, so that may be r²SCAN's known excess of magnetism.", "Of the starting surface: It's magnetic in r²SCAN+rVV10 (10.3 μB over all atoms) but hardly or not at all in RPBE, so that may be r²SCAN's known excess of magnetism."]}, "run_times": ["r²SCAN+rVV10 relaxation of the starting surface in our DFT code, with other functionals' single points (60 atoms): 2,460 s on 16 vCPUs (AMD EPYC).", "r²SCAN+rVV10 relaxations of a gas in our DFT code, with other functionals' single points, 7 runs (1 to 4 atoms): 29 to 2,621 s each on 8 vCPUs (AMD EPYC).", "relaxations with the treatment undone, on the learned potential PET-MAD-S (1.6): 20 s on 32 vCPUs (AMD EPYC).", "r²SCAN+rVV10 relaxations of the surfaces that products leave behind, in our DFT code, with other functionals' single points, 2 runs (59 to 65 atoms): 1,596 to 13,808 s each on 32 vCPUs (AMD EPYC, Intel Xeon).", "basin hopping on the learned potentials PET-MAD-XS and PET-MAD-S (1.6), 2 runs (69 atoms): 1,007 to 1,224 s each on 16 vCPUs (Intel Xeon).", "random changes to structures, with no calculation, 2 runs: 8 s each on 4 vCPUs (AMD EPYC, Intel Xeon).", "relaxations with a learned potential, and not DFT, 7 runs (69 atoms): 1 to 23 s each on one shared H100.", "r²SCAN+rVV10 relaxations of a coverage's candidates in our DFT code, with other functionals' single points, 2 runs (69 atoms): 4,035 to 13,595 s each on 32 vCPUs (AMD EPYC, Intel Xeon).", "a look for atoms to remove, on the learned potential PET-MAD-S (1.6): 53 s on 32 vCPUs (AMD EPYC 9755)."]}